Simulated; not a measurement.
{"formula": "NiPt3Al", "space_group": "Cmcm", "property": "magnetic moments under pressure", "method": {"name": "r²SCAN, from cells of slightly less and more volume with the shape and atoms relaxed, at 0 K", "program": "dft", "known_error": "In our tests of r²SCAN on three strongly magnetic metals, the net moment's fall with pressure was within 12% of the measured one in two of them, but three times too small in YFe₂, and in 29 crystals whose d ln m/d ln V was 1 or more, another meta-GGA found no magnetic order in half, and typically differed by a factor of two in the rest."}, "notes": ["The values leave out spin–orbit coupling.", "The remaining notes are on the crystal's structure and ground state.", "r²SCAN can give a metal moments that are too large, or that the real one lacks, and can choose the wrong order."], "structure": {"cell": {"a": 3.921, "b": 18.196, "c": 3.91}, "sites": [["Ni", "4c", 0, 0.1522, 0.25], ["Pt", "4c", 0, 0.5589, 0.25], ["Pt", "4c", 0, 0.7498, 0.25], ["Pt", "4c", 0, 0.9433, 0.25], ["Al", "4c", 0, 0.3485, 0.25]], "relaxed_in": "r²SCAN", "starting_structure": "a calculated one from the Alexandria database"}, "values": {"log_moment_slope_with_log_volume": 1.34, "hydrostatic_bulk_modulus_GPa": 229}, "ground_state": {"method": "r²SCAN", "program": "dft", "energy_above_hull_meV_per_atom": 10, "magnetic_order": "ferromagnetic"}, "notes_on_the_results": {"notes": ["With 2% less and more volume (steps of 0.02 in ln V), and the shape and atoms relaxed, in the same magnetic order, the pressure changes by +4.81 and −4.35 GPa, which is a bulk modulus of 229 GPa. Each 1% of volume changes a by 0.31%, b by 0.40% and c by 0.29%.", "The integral of the spin density's size, which is 0.27 μB per atom, changes by −2.74% when squeezed and by +2.63% when stretched, so d ln m/d ln V is 1.34. The net moment changes by −0.030 and +0.029 μB per formula unit."]}, "run_times": {"this_property": ["r²SCAN relaxation in a fixed cell, 8 runs (10 atoms, 640 k-points, spin-polarised): from 66 s (1 step) to 6.1 min (4 steps) on 16 vCPUs, summing to 19 min."]}}